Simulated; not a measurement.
{"formula": "Tl4VCl7", "space_group": "C2/m", "property": "orbital make-up of the electronic states", "method": {"name": "r²SCAN+U+rVV10 (U = 1 eV on V), with Löwdin's projections of the states", "program": "our DFT code", "known_error": "In our tests on eleven compounds of Cr to Ni, VASP's U, which acts on other orbitals than our DFT code's, gave the d states 1 to 9 points more of the valence edge, in one made the lowest empty state another band's, and moved the d states' centre up by up to 0.4 eV and the anion's p down by up to 0.6 in the five where those were compared, while another choice of orbitals often changes a share by 10 to 60% of itself."}, "notes": ["Our DFT code projects the states on free atoms' orbitals, made orthogonal by Löwdin's method, and our own script averages over energy, so counts and shares are approximate.", "A shell's centre is the mean energy of the middle 80% of its filled states, over all its element's atoms, and its marks are the means around their 10% and 90% points. Its count includes its share of the bonds, so a formally empty shell has one too.", "Energies are from the valence-band top, and states are counted down to −17 eV. A shell may have gaps between its marks, so its centre is a mean and needn't be a level. Weight in a distant band can pull a mark far out, and the centre too.", "The U lowers the filled states of the shell that it acts on and raises the empty ones, so these figures depend on its size.", "The shares of the highest filled and the lowest empty state are means over any states that are degenerate with them. Those within 0.3 eV can differ, since a flatter band nearby can outweigh that state.", "The rest of the states lies in shells that aren't named, such as most elements' outer s, or in no orbital, as between the atoms. Most metals' empty p shells aren't projected on, so their neighbours' counts and shares take in part of that weight.", "These states are calculated without spin–orbit coupling, which would split Tl 6p.", "The remaining notes are on the crystal's structure and ground state.", "In our tests on five chlorides and bromides, the gap in r²SCAN with a U was up to 1.5 eV too narrow.", "r²SCAN+U+rVV10 can choose the wrong magnetic order, or give one to a crystal that really has none."], "caution": "The crystal's structure or ground state is in some doubt; see the notes after the results.", "values": {"filled_shells": {"Tl 6s": {"electrons_per_atom": 1.9, "centre_eV": -3.29, "lower_mark_eV": -5.3, "upper_mark_eV": -0.5}, "Tl 6p": {"electrons_per_atom": 0.8, "centre_eV": null, "lower_mark_eV": null, "upper_mark_eV": -1.1}, "V 3d": {"electrons_per_atom": 3.4, "centre_eV": -2.27, "lower_mark_eV": -5.3, "upper_mark_eV": -0.4}, "Cl 3p": {"electrons_per_atom": 5.4, "centre_eV": -2.41, "lower_mark_eV": -4.3, "upper_mark_eV": -1.0}}, "shares_within_0.3_eV_of_the_valence_band_top_percent": {"Cl 3p": 52, "Tl 6s": 33, "V 3d": 11, "Tl 6p": 2, "the rest": 1}, "shares_within_0.3_eV_of_the_conduction_band_bottom_percent": {"V 3d": 83, "Cl 3p": 14, "Tl 6p": 2, "Tl 6s": 1, "the rest": 1}, "shares_of_the_highest_filled_state_percent": {"Cl 3p": 53, "Tl 6s": 31, "V 3d": 14, "Tl 6p": 1, "the rest": 1}, "shares_of_the_lowest_empty_state_percent": {"V 3d": 83, "Cl 3p": 13, "Tl 6p": 2, "the rest": 1}}, "structure": {"cell": {"a": 19.979, "b": 4.918, "c": 7.179, "beta": 104.04}, "sites": [["Tl", "4i", 0.3169, 0, 0.7627], ["Tl", "4i", 0.4212, 0, 0.3567], ["V", "2a", 0, 0, 0], ["Cl", "2b", 0, 0.5, 0], ["Cl", "4i", 0.061, 0, 0.3258], ["Cl", "4i", 0.1073, 0, 0.9138], ["Cl", "4i", 0.2752, 0, 0.3134]], "relaxed_in": "r²SCAN+U+rVV10 (U = 1 eV on V)", "starting_structure": "a calculated one from the Alexandria database"}, "ground_state": {"method": "r²SCAN+U+rVV10", "program": "our DFT code", "energy_above_hull_meV_per_atom": 40, "magnetic_order": "antiferromagnetic"}, "notes_on_the_results": {"notes": ["Part of Tl 6p lies far down, among the s bands, which pull its lower mark down to −14.7 eV, and can pull its centre too, which comes out at −4.78 eV, so neither is given as a value.", "The remaining notes are on the crystal's structure and ground state.", "The electrons with a U may settle in several states, and this is the lowest that a search found in this cell."]}, "run_times": {"this_property": ["Our DFT code, r²SCAN+U+rVV10 single point with density of states (24 atoms, 36 k-points, 336-point k-mesh for the density of states, spin-polarised): 86 s on 16 vCPUs (AMD EPYC)."]}}